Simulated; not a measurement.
{"material": "ScPd₂Ga on Ge(001)", "family": "metallic compounds on silicon and germanium", "design": {"semiconductor": "Ge", "face": "(001)", "contact": "ScPd2Ga"}, "name": "ScPd₂Ga on Ge(001)", "semiconductor": "Ge", "semiconductor_face": "(001)", "contact": "ScPd2Ga", "contact_structure": "relaxed from COD 1523491", "contact_space_group": "Fm-3m", "spin": "none, so any magnetic order is left out", "terminating_element": null, "segregated_element": null, "method": "Periodic cells of alternating semiconductor and contact, each with two interfaces and its own orientation of the contact, which takes the strain. The learned potential PET-MAD chose each cell's endings and arrangement. Our DFT code then relaxed all but the semiconductor's middle in r²SCAN (PAW, 480 eV). A barrier joins r²SCAN's Fermi level to the bulk's HSE06 band edges through the electrostatic potential in that middle, with spin–orbit coupling in the valence edge. It and the interface energy are means of the cell's two interfaces. The interface energy is against the bulk semiconductor and the strained contact, whose strain energy is the learned potential's, at the chemical potentials given, which are in the middle of any range that is left free, and against the pure element for any added atoms. That with no reservoir has each cell at the potentials that favour it least, of those that the two crystals allow. A relaxation has settled once its forces are under 0.12 eV/Å and the next step promises under 0.03 eV, or once they are under 0.35 eV/Å and two steps have gained under 0.03 eV.", "check_against_measurements": {"summary": "This method failed its comparison with measurements on such contacts. Against published barriers of 12 compound contacts on Si and Ge, half of them sputtered nitrides and most with one reading, it was 0.30 eV off (root mean square). The difference between two contacts was 0.36 eV off, which is worse than the 0.26 eV of predicting none, and had the right sign in only 7 of 18 pairs that differ by 0.2 eV or more. Three of the nitrides, including the worst miss, had an amorphous layer at the interface, which the calculation lacks, but it fails without them too. SiGe and interface energies are unchecked. So these values are this method's, and aren't known to be a real contact's.", "properties": {}}, "known_limit": "In the comparison with measurements, six of the seven contacts on Ge whose electron barriers were calculated under 0.35 eV measure 0.49 to 0.60 eV. So a low calculated electron barrier on Ge, or a high one for holes, is probably not a real contact's.", "notes": ["every interface is clean and at 0 K; the search lets the outer 3 to 4 Å of each crystal mix, which for a reactive metal can take up most or all of the contact, as that may be only 11 Å thick", "the search is short and can miss the lowest arrangement, and the barriers have no image lowering or band bending", "the k-mesh is shifted to leave out the zone's centre, so states at a band's very edge aren't sampled; a negative barrier means that the Fermi level lies in the band, and its size is rough", "VASP supplied the band edges' small steps from the k-mesh to the true extrema, and the spin–orbit shift"], "caution": "Some of these results are doubtful; see the notes after them.", "electron_barrier_eV": 0.47, "hole_barrier_eV": 0.18, "hse06_band_gap_eV": 0.65, "interface_energy_J_per_m2": 0.61, "interface_energy_with_no_reservoir_J_per_m2": 1.45, "values_are": "means over the cells", "cells_without_a_result": 0, "barrier_standard_error_eV": 0.14, "barrier_standard_error_is": "from the 0.14 eV by which such a contact's cells usually scatter", "chemical_potentials_against_the_elements_eV": {"Ge": 0.0, "Sc": -1.2, "Pd": -0.6, "Ga": -1.2}, "cells": [{"contact_face": "(100)", "contact_strains_percent": [0.2, 0.2], "area_angstrom2": 80.5, "formula": "Ga16Ge72Pd41Sc18", "electron_barrier_eV": 0.47, "hole_barrier_eV": 0.18, "interface_energy_J_per_m2": 0.61, "depth_of_the_deepest_atom_whose_bonding_differs_from_the_bulks_angstrom": 4.3, "k_mesh": [4, 4, 1], "largest_force_eV_per_angstrom": 0.092, "relaxation_settled": true, "thickest_mixed_layer_angstrom": 1.8, "contact_atoms": 75, "contact_atoms_over_3.6_angstrom_from_the_semiconductors": 46, "structure_from_the_learned_potential": {"lattice_angstrom": [[4.013, 8.027, 0.0], [-8.027, 4.013, 0.0], [-3.545, -1.401, 35.127]], "species": ["Pd", "Pd", "Pd", "Pd", "Pd", "Pd", "Pd", "Pd", "Sc", "Ga", "Ga", "Ga", "Ga", "Sc", "Sc", "Sc", "Pd", "Pd", "Pd", "Pd", "Pd", "Pd", "Pd", "Ge", "Pd", "Ge", "Sc", "Ge", "Ge", "Ge", "Ge", "Ge", "Ge", "Ge", "Ge", "Ge", "Ge", "Ge", "Ge", "Ge", "Ge", "Ge", "Ge", "Ge", "Ge", "Ge", "Ge", "Ge", "Ge", "Ge", "Ge", "Ge", "Ge", "Ge", "Ge", "Ge", "Ge", "Ge", "Ge", "Ge", "Ge", "Ge", "Ge", "Ge", "Ge", "Ge", "Ge", "Ge", "Ge", "Ge", "Ge", "Ge", "Ge", "Ge", "Ge", "Ge", "Ge", "Ge", "Ge", "Ge", "Ge", "Ge", "Ge", "Ge", "Ge", "Ge", "Ge", "Ge", "Ge", "Ge", "Ge", "Ge", "Sc", "Pd", "Ge", "Ge", "Ge", "Ge", "Pd", "Ge", "Pd", "Pd", "Pd", "Pd", "Pd", "Pd", "Pd", "Sc", "Sc", "Sc", "Sc", "Ga", "Ga", "Ga", "Ga", "Pd", "Pd", "Pd", "Pd", "Pd", "Pd", "Pd", "Pd", "Sc", "Sc", "Sc", "Sc", "Ga", "Ga", "Ga", "Ga", "Pd", "Pd", "Pd", "Pd", "Pd", "Pd", "Pd", "Pd", "Sc", "Sc", "Sc", "Sc", "Ga", "Ga", "Ga", "Ga"], "cartesian_positions_angstrom": [[-2.956, 6.07, -13.826], [-3.922, 8.87, -13.902], [1.31, 4.559, -13.634], [-5.373, 4.589, -13.58], [-2.66, 3.286, -13.477], [2.68, 7.3, -13.597], [-0.165, 7.012, -13.891], [-1.087, 9.812, -13.982], [-0.042, 1.932, -12.932], [-5.146, 6.882, -12.456], [1.043, 8.966, -12.496], [-0.868, 4.93, -12.298], [-3.02, 11.043, -12.4], [-2.142, 8.019, -11.976], [-3.599, 4.819, -11.296], [2.705, 5.542, -11.454], [0.942, 3.669, -10.879], [-6.247, 4.988, -10.887], [-1.792, 2.857, -10.798], [2.998, 8.155, -10.868], [0.359, 6.923, -10.993], [-0.698, 10.427, -11.243], [-4.239, 7.306, -10.05], [-1.758, 6.312, -9.741], [-3.102, 10.165, -9.892], [-3.216, 1.104, -9.704], [0.026, 1.916, -8.945], [-2.196, 8.399, -8.471], [-5.851, 3.928, -8.696], [2.305, 6.998, -8.731], [1.94, 4.446, -8.61], [-1.966, 4.11, -8.617], [0.07, 8.129, -7.322], [-3.896, 11.875, -7.123], [-4.15, 7.976, -7.073], [-3.954, 3.994, -7.143], [-0.007, 4.086, -7.059], [0.032, 10.021, -5.714], [-4.028, 5.972, -5.683], [-4.005, 9.962, -5.623], [-0.003, 1.97, -5.703], [-0.016, 6.137, -5.712], [2.007, 6.02, -4.257], [-2.007, 2.007, -4.257], [-2.007, 6.02, -4.257], [-2.007, 10.033, -4.257], [-6.02, 6.02, -4.257], [2.007, 8.027, -2.838], [-2.007, 4.013, -2.838], [-2.007, 8.027, -2.838], [-6.02, 4.013, -2.838], [-6.02, 8.027, -2.838], [-4.013, 8.027, -1.419], [0.0, 0.0, -1.419], [0.0, 4.013, -1.419], [0.0, 8.027, -1.419], [-4.013, 4.013, -1.419], [-4.013, 10.033, 0.0], [0.0, 2.007, 0.0], [0.0, 6.02, 0.0], [0.0, 10.033, 0.0], [-4.013, 6.02, 0.0], [-2.007, 6.02, 1.419], [-2.007, 10.033, 1.419], [-6.02, 6.02, 1.419], [2.007, 6.02, 1.419], [-2.007, 2.007, 1.419], [-2.007, 8.027, 2.838], [-6.02, 4.013, 2.838], [-6.02, 8.027, 2.838], [2.007, 8.027, 2.838], [-2.007, 4.013, 2.838], [0.0, 4.013, 4.257], [0.0, 8.027, 4.257], [-4.013, 4.013, 4.257], [-4.013, 8.027, 4.257], [0.0, 0.0, 4.257], [0.02, 6.019, 5.686], [-0.018, 10.04, 5.701], [-4.011, 6.012, 5.694], [-4.038, 10.045, 5.683], [-0.04, 1.995, 5.68], [-6.06, 6.007, 7.102], [-2.023, 1.954, 7.14], [2.008, 6.044, 7.172], [-2.048, 10.082, 7.131], [-1.975, 5.922, 7.094], [-1.977, 7.964, 8.446], [-6.093, 4.1, 8.677], [-5.924, 7.964, 8.609], [1.928, 8.083, 8.733], [-1.872, 3.92, 8.562], [-4.117, 10.143, 9.388], [-0.303, 1.422, 9.77], [-3.918, 3.955, 9.99], [-0.152, 8.071, 10.064], [-3.798, 7.411, 10.005], [1.081, 4.53, 10.81], [-1.246, 3.967, 10.968], [-7.009, 3.874, 11.225], [-5.967, 6.165, 11.166], [2.495, 7.494, 11.652], [-3.093, 1.932, 11.253], [-1.876, 9.582, 11.461], [-3.32, 5.684, 11.762], [-0.367, 6.519, 11.934], [-4.629, 8.719, 11.965], [-0.403, 1.987, 12.626], [-4.614, 3.583, 12.952], [-2.48, 7.682, 13.328], [1.526, 5.7, 13.638], [0.452, 8.556, 13.353], [-3.59, 10.551, 13.455], [-1.515, 4.65, 13.42], [-5.489, 6.681, 13.534], [-2.62, 2.665, 14.702], [2.788, 8.233, 14.499], [-3.589, 5.494, 14.822], [-1.463, 9.733, 14.854], [0.348, 3.312, 14.95], [-4.466, 8.492, 15.06], [-6.458, 4.59, 14.84], [-0.645, 6.567, 14.979], [-1.58, 4.493, 16.463], [-5.572, 6.493, 16.544], [0.611, 8.554, 16.318], [-3.645, 10.668, 16.393], [-4.553, 3.595, 16.456], [-0.544, 1.505, 16.63], [-2.566, 7.521, 16.544], [1.423, 5.385, 16.59], [-3.614, 5.483, 18.191], [0.438, 3.413, 18.155], [-1.537, 9.614, 17.849], [2.444, 7.447, 18.087], [-0.531, 6.583, 17.892], [-4.525, 8.53, 18.1], [-2.629, 2.567, 18.044], [-6.552, 4.512, 18.196], [-0.729, 1.42, 19.788], [-4.573, 3.326, 19.843], [1.35, 5.645, 19.774], [-2.403, 7.596, 19.718], [0.395, 8.538, 19.364], [-3.519, 10.496, 19.516], [-1.533, 4.556, 19.473], [-5.569, 6.529, 19.66]]}, "structure_relaxed_in_r2scan": {"lattice_angstrom": [[4.013, 8.027, 0.0], [-8.027, 4.013, 0.0], [-3.523, -1.411, 35.138]], "species": ["Pd", "Pd", "Pd", "Pd", "Pd", "Pd", "Pd", "Pd", "Sc", "Ga", "Ga", "Ga", "Ga", "Sc", "Sc", "Sc", "Pd", "Pd", "Pd", "Pd", "Pd", "Pd", "Pd", "Ge", "Pd", "Ge", "Sc", "Ge", "Ge", "Ge", "Ge", "Ge", "Ge", "Ge", "Ge", "Ge", "Ge", "Ge", "Ge", "Ge", "Ge", "Ge", "Ge", "Ge", "Ge", "Ge", "Ge", "Ge", "Ge", "Ge", "Ge", "Ge", "Ge", "Ge", "Ge", "Ge", "Ge", "Ge", "Ge", "Ge", "Ge", "Ge", "Ge", "Ge", "Ge", "Ge", "Ge", "Ge", "Ge", "Ge", "Ge", "Ge", "Ge", "Ge", "Ge", "Ge", "Ge", "Ge", "Ge", "Ge", "Ge", "Ge", "Ge", "Ge", "Ge", "Ge", "Ge", "Ge", "Ge", "Ge", "Ge", "Ge", "Sc", "Pd", "Ge", "Ge", "Ge", "Ge", "Pd", "Ge", "Pd", "Pd", "Pd", "Pd", "Pd", "Pd", "Pd", "Sc", "Sc", "Sc", "Sc", "Ga", "Ga", "Ga", "Ga", "Pd", "Pd", "Pd", "Pd", "Pd", "Pd", "Pd", "Pd", "Sc", "Sc", "Sc", "Sc", "Ga", "Ga", "Ga", "Ga", "Pd", "Pd", "Pd", "Pd", "Pd", "Pd", "Pd", "Pd", "Sc", "Sc", "Sc", "Sc", "Ga", "Ga", "Ga", "Ga"], "cartesian_positions_angstrom": [[-2.95, 6.074, -13.812], [-3.926, 8.858, -13.906], [1.308, 4.52, -13.643], [-5.352, 4.58, -13.521], [-2.644, 3.284, -13.478], [2.699, 7.302, -13.587], [-0.164, 7.004, -13.908], [-1.085, 9.818, -14.011], [-0.03, 1.926, -12.913], [-5.146, 6.874, -12.426], [1.09, 8.956, -12.528], [-0.851, 4.907, -12.329], [-3.031, 11.051, -12.406], [-2.12, 8.01, -11.975], [-3.568, 4.829, -11.282], [2.711, 5.551, -11.436], [0.949, 3.659, -10.875], [-6.225, 4.936, -10.834], [-1.783, 2.857, -10.808], [2.97, 8.138, -10.838], [0.315, 6.883, -11.031], [-0.656, 10.435, -11.315], [-4.263, 7.344, -10.044], [-1.802, 6.354, -9.733], [-3.03, 10.127, -9.958], [-3.237, 1.08, -9.76], [0.021, 1.941, -8.959], [-2.118, 8.444, -8.442], [-5.899, 3.876, -8.633], [2.245, 7.084, -8.647], [1.941, 4.504, -8.619], [-1.98, 4.143, -8.64], [0.104, 8.121, -7.279], [-3.92, 11.912, -7.078], [-4.123, 7.981, -7.093], [-3.954, 3.994, -7.138], [-0.006, 4.096, -7.071], [0.043, 10.024, -5.699], [-4.03, 5.978, -5.682], [-4.012, 9.963, -5.627], [-0.006, 1.996, -5.681], [-0.017, 6.135, -5.698], [2.007, 6.02, -4.257], [-2.007, 2.007, -4.257], [-2.007, 6.02, -4.257], [-2.007, 10.033, -4.257], [-6.02, 6.02, -4.257], [2.007, 8.027, -2.838], [-2.007, 4.013, -2.838], [-2.007, 8.027, -2.838], [-6.02, 4.013, -2.838], [-6.02, 8.027, -2.838], [-4.013, 8.027, -1.419], [0.0, 0.0, -1.419], [0.0, 4.013, -1.419], [0.0, 8.027, -1.419], [-4.013, 4.013, -1.419], [-4.013, 10.033, 0.0], [0.0, 2.007, 0.0], [0.0, 6.02, 0.0], [0.0, 10.033, 0.0], [-4.013, 6.02, 0.0], [-2.007, 6.02, 1.419], [-2.007, 10.033, 1.419], [-6.02, 6.02, 1.419], [2.007, 6.02, 1.419], [-2.007, 2.007, 1.419], [-2.007, 8.027, 2.838], [-6.02, 4.013, 2.838], [-6.02, 8.027, 2.838], [2.007, 8.027, 2.838], [-2.007, 4.013, 2.838], [0.0, 4.013, 4.257], [0.0, 8.027, 4.257], [-4.013, 4.013, 4.257], [-4.013, 8.027, 4.257], [0.0, 0.0, 4.257], [0.004, 6.023, 5.676], [-0.015, 10.042, 5.68], [-4.018, 6.012, 5.694], [-4.035, 10.05, 5.661], [-0.029, 1.999, 5.675], [-6.054, 6.044, 7.119], [-2.031, 1.99, 7.098], [2.011, 6.058, 7.128], [-2.049, 10.097, 7.113], [-1.975, 5.931, 7.094], [-1.973, 7.983, 8.435], [-6.065, 4.125, 8.692], [-5.9, 8.028, 8.606], [1.956, 8.117, 8.673], [-1.852, 3.93, 8.56], [-4.086, 10.165, 9.408], [-0.314, 1.383, 9.852], [-3.883, 3.914, 9.992], [-0.133, 8.102, 10.013], [-3.8, 7.462, 9.994], [1.1, 4.584, 10.796], [-1.225, 3.935, 10.984], [-6.923, 3.836, 11.23], [-5.975, 6.167, 11.17], [2.541, 7.436, 11.67], [-3.039, 1.887, 11.252], [-1.802, 9.491, 11.622], [-3.277, 5.736, 11.7], [-0.393, 6.571, 11.914], [-4.616, 8.649, 12.021], [-0.379, 1.97, 12.641], [-4.561, 3.637, 12.881], [-2.487, 7.641, 13.444], [1.505, 5.698, 13.593], [0.413, 8.548, 13.346], [-3.623, 10.518, 13.45], [-1.512, 4.652, 13.392], [-5.492, 6.652, 13.531], [-2.588, 2.654, 14.593], [2.728, 8.16, 14.511], [-3.599, 5.441, 14.842], [-1.439, 9.88, 14.727], [0.411, 3.404, 14.986], [-4.58, 8.458, 15.09], [-6.51, 4.628, 14.791], [-0.624, 6.453, 15.003], [-1.622, 4.424, 16.49], [-5.575, 6.436, 16.574], [0.521, 8.599, 16.26], [-3.616, 10.658, 16.375], [-4.542, 3.561, 16.466], [-0.539, 1.502, 16.555], [-2.593, 7.502, 16.537], [1.393, 5.384, 16.611], [-3.567, 5.433, 18.176], [0.393, 3.356, 18.154], [-1.554, 9.597, 17.84], [2.377, 7.506, 17.963], [-0.541, 6.582, 17.886], [-4.549, 8.6, 18.056], [-2.553, 2.456, 18.141], [-6.564, 4.471, 18.212], [-0.694, 1.353, 19.828], [-4.58, 3.311, 19.843], [1.38, 5.641, 19.778], [-2.428, 7.592, 19.701], [0.364, 8.493, 19.394], [-3.542, 10.488, 19.54], [-1.508, 4.554, 19.508], [-5.552, 6.524, 19.641]]}}], "notes_on_the_results": {"notes": ["in its cell the two crystals have mixed, so the interface isn't abrupt: the barrier there is that of the mixed layer found, and not of the contact's own crystal and face, and the interface energy includes the heat of that reaction, as far as this thin cell and short search let it go", "the search could add or remove atoms at the chemical potentials given, as if from a reservoir, and the interface energy includes what that gained; had the two crystals been their only source, with pure elements left over, the same cells would give 1.45 J/m², or less if those elements reacted in turn"]}, "run_times": ["structure search with the learned potential PET-MAD (147 atoms): 474 s on 16 vCPUs (AMD EPYC).", "r²SCAN relaxation in our DFT code (147 atoms): 209 s on 16 vCPUs (Intel Xeon).", "r²SCAN single point in our DFT code (147 atoms): 314 s on 60 vCPUs (AMD EPYC)."]}